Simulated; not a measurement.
{"formula": "SrPd3Bi3", "space_group": "P6_3/m", "property": "optical response and colour of a metal", "method": {"name": "r²SCAN+rVV10", "program": "dft", "known_error": "In our tests on 21 metals, its reflectance near 633 nm missed the measured one by 4 percentage points in the median, but by 19 to 28 in copper, TiN and AuAl₂, and in an earlier test by 38 in VN."}, "notes": ["The spectrum is that of independent particles, without local fields or spin–orbit coupling. The free electrons' damping isn't calculated, but taken as 0.1 eV. The transitions between bands are smeared by 0.1 eV, and their lifetimes, which would smooth peaks and dips, are left out.", "A reflectance is a flat surface's at normal incidence, and the colour is that of its mirror reflection in daylight. They and ε are means over polarisations. The film is free-standing and has that mean ε, and the sunlight is AM1.5G. The sphere is far smaller than the wavelength, and a value for a range is a mean over photon energy.", "The lowest plasmon is taken as the first energy at which ε₁ rises through zero with an ε₂ under 2, or under 5 if that zero is sharp. The strongest peak of energy loss can lie far higher. Over 8 eV ε₁ often grazes zero, so the plasmon can be many eV wide, and another zero could have counted. Its energy hasn't been tested against measurement."], "values": {"unscreened_plasma_energy_of_free_electrons_eV": 3.05, "least_unscreened_plasma_energy_over_polarisations_eV": 2.53, "polarisation_of_plasmon_and_onset": "along c", "lowest_plasmon_eV": 10.96, "interband_onset_eV": null, "reflectance_percent": {"450 nm": 46, "550 nm": 51, "633 nm": 54, "650 nm": 54}, "permittivity_at_633_nm": {"ε1": -2.7, "ε2": 17}, "interband_ε2": {"0.5 eV": 74, "0.75 eV": 51, "1 eV": 32, "1.25 eV": 24, "1.5 eV": 19, "2 eV": 17, "3 eV": 9.6, "5 eV": 6.6}, "plasmonic_quality_−ε1/ε2_at_633_nm": 0.15, "colour_CIELAB": {"L*": 77, "a*": 1, "b*": 6, "C*": 6}, "sunlight_absorbed_by_an_opaque_piece_percent": 43, "daylight_through_a_10_nm_film_percent": 32, "width_of_hyperbolic_range_eV": 0.0, "absorption_of_a_small_sphere_in_water_um2_per_um3": {"400 to 700 nm": 21, "700 to 1350 nm": 6.7}, "mean_interband_ε2_from_800_to_2500_nm": 37}, "structure": {"cell": {"a": 9.22, "c": 4.75}, "sites": [["Sr", "2c", "1/3", "2/3", 0.25], ["Pd", "6h", 0.4538, 0.062, 0.25], ["Bi", "6h", 0.2999, 0.262, 0.25]], "relaxed_in": "r²SCAN+rVV10", "starting_structure": "a calculated one from the Alexandria database"}, "ground_state": {"method": "r²SCAN+rVV10", "program": "dft", "energy_above_hull_meV_per_atom": 79, "magnetic_order": "none"}, "notes_on_the_results": {"notes": ["The free electrons' plasma energy is 3.05 eV (2.5 across c and 3.9 along c). The plasmon is given for light polarised along c, where the crystal conducts best. That polarisation's ε₁ first rises through zero at 3.03 eV, but with an ε₂ of 9.0 that is too damped to count as a plasmon. The lowest zero that is sharp, or has little loss, is the plasmon at 10.96 eV.", "For light polarised along c, the ε₂ of the transitions between bands is already over 1 at 0.3 eV, the lowest energy that is looked at, so no onset is given. A clear window, in which it stays under 1 just above the plasmon, is looked for only where the plasmon lies under 5 eV.", "At 633 nm, depending on the polarisation, it reflects 51% across c and 61% along c, a contrast of 10 points.", "The absorption of a small sphere of it in water has no strong, clear peak between 0.5 and 5 eV, but rises to 71 μm² per μm³ by 5 eV. The sphere's plasmon needs ε₁ near −3.5 and a small ε₂.", "From 3.78 eV to 4.00 eV, ε₁ is negative for one polarisation and positive for another, and that is the widest of several such stretches. But to count as hyperbolic it has to be larger in size than ε₂ in both, and no such range is 0.05 eV wide. Within that stretch it comes nearest at 3.87 eV, where ε is −1.1 + 10i across c and 1.0 + 10i along c."]}, "run_times": {"this_property": ["r²SCAN+rVV10 single point with independent-particle optics (14 atoms, 225 k-points, 249 bands, k·p interpolation between the k-points): 98 s on 16 vCPUs (Intel Xeon)."]}}